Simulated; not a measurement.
{"material": "A free film of non-polar orthorhombic (Pbcn) ZrO2 with (011) faces, 7 layers of cations thick, at its crystal's own lattice, bare", "series": ["A free film of non-polar orthorhombic (Pbcn) ZrO2 with (011) faces, at its crystal's own lattice, bare. What changes is the thickness.", "A free film of ZrO2 with faces that come from the fluorite cube's {110}, 7 layers of cations thick, at its crystal's own lattice, bare. What changes is the phase and its face.", "A free film of a compound in the phase non-polar orthorhombic (Pbcn) with (011) faces, 7 layers of cations thick, at its crystal's own lattice, bare. What changes is the compound."], "method": "Plane-wave PAW DFT in VASP 6.6.1, with static nuclei and a 600 eV cutoff, on a neutral periodic film of Zr14O28 with 14 Å of vacuum and a dipole correction. It was cut from the crystal's r²SCAN+rVV10 structure (indexed on a cell of 5.029, 5.615 and 5.183 Å at 90.0°, 90.0° and 90.0°), with a face of 5.029 × 7.641 Å at 90.0°. Energies are on a 2×1 k-mesh that is shifted off Γ. Levels are on a 2×2 one with Γ, which can miss a band's edge, and so are HSE06's energies, as differences from r²SCAN+rVV10's. One-shot HSE06 is HSE06's energy and levels on r²SCAN+rVV10's orbitals, without self-consistency. There is no vibrational energy, substrate or electrode. The learned potential PET-MAD, with an electrostatic term of ours, relaxed 983 arrangements of a face on 3 cuts of the crystal, with the inside held, and then 30 whole films. It also relaxed 9 starts made from the forms that like films take at another thickness or strain, in a smaller cell or in a like compound. This film comes from such a start. With steps from PET-MAD, r²SCAN+rVV10 relaxed 6 structures, and this is the lowest that keeps the phase. The others ended +0.24, -0.39, -0.39, -0.39 and -0.39 eV from it. No larger cell was searched, and no other phase unless this film or a like one fell into it. Every atom was free, with no symmetry. The other functionals' values are single points on that structure and on its crystal's. By our own marks, a film keeps its phase if at most a twentieth of its middle layers' bonds break, as few are new, and as vectors they lie within 0.35 Å of the crystal's on average. A bond that moves by over 1.2 Å counts as broken.", "known_errors": ["r²SCAN+rVV10's bare surface energies, as means over Wulff shapes, against 17 measured on oxides, nearly all by calorimetry on powders: 28% off on average (our mark is 25%), and 7 are too large in size; the changes between them are 79% off (mark 50%), and 37 of 49 go the right way. This missed our marks. The measurements disagree too: monoclinic ZrO2 has 3.45 J/m² by its heat of solution (Radha et al., 2009), and 1.93 by that of adsorbing water (Drazin and Castro, 2015).", "r²SCAN+rVV10's shifts of the outer atoms, against 18 from diffraction on TiO2, Al2O3, MgO and ZnO: 64% off on average (our mark is 40%), and 12 are too large in size; 16 of 18 have the right sign. This missed our marks.", "The crystals' ionisation energies in HSE06, one-shot or self-consistent, against 9 from photoemission on oxides and GaN: 7% off on average (our mark is 10%), and 3 are too large in size; the changes between them are 71% off (mark 50%), and 24 of 27 go the right way. This missed our marks.", "A search with twice the effort, from another seed, found a lower form, by over 0.02 J/m², in 0 of 40 bare films that keep their phase. The largest gain was 0.00 J/m², or 0% of their mean surface energy.", "The records give the forms so found, but a film with no such start may have missed as much.", "In PBEsol, Quantum ESPRESSO's energies for each area differ from VASP's by 1.1% on average, in 82 of our bare films.", "On average over the 319 of our bare ZrO2 films that had both, one-shot HSE06 differs from self-consistent HSE06 by 0.2% in the energy for each area, +0.05 eV (+0.6%) in the ionisation energy and +0.12 eV (+2.4%) in the gap."], "doubts": ["Some of these results are doubtful; see the notes after them."], "thickness_at_the_crystal's_density_nm": 1.33, "r²SCAN+rVV10_phase": "Of the 54 bonds that its middle has as cut, it has broken 0, and it has made 2 new. As vectors they lie 0.27 Å from the crystal's. The coordination there is 6.0. So it keeps its phase. It is only metastable, as another film that was found lies 0.39 eV a cell (28 meV per cation) lower in r²SCAN+rVV10, at the same lattice. Of the 54 bonds that that one's middle has as cut, it has broken 0, and it has made 5 new. As vectors they lie 0.25 Å from the crystal's. The coordination there is 6.2. So it narrowly fails our marks, and is counted as having left its phase, though it may only be a distorted form of that. Of the compound's crystals that we calculated, each turned and strained to fit, the nearest to its middle is non-polar orthorhombic (Pbcn), with the atoms a root-mean-square 0.25 Å off, and the next is tetragonal (P4₂/nmc), at 0.33 Å. That is no close fit.", "energies": {"about": "The film's energy over that of its crystal, for the area of its two faces, so it's their mean.", "surface_energy_J_per_m2": {"r²SCAN+rVV10": 1.884, "r²SCAN": 1.694, "PBEsol": 1.522, "LDA": 1.678, "one-shot HSE06": 1.602, "HSE06": 1.596, "spread_as_percent_of_the_main_value": 19}, "the_compound's_usual_phase": "monoclinic (P2₁/c)", "the_film's_energy_over_that_phase's_crystal_meV_per_cation": {"r²SCAN+rVV10": 787.9, "r²SCAN": 706.3, "PBEsol": 681.1, "LDA": 773.1, "one-shot HSE06": 657.5, "HSE06": 659.0}, "its_own_crystal's_part_of_that_meV_per_cation": {"r²SCAN+rVV10": 142.5, "r²SCAN": 125.9, "PBEsol": 159.5, "LDA": 198.1, "one-shot HSE06": 108.6, "HSE06": 112.1}}, "r²SCAN+rVV10_stress": {"about": "The film's stress beyond its crystal's, as the mean of its two faces. It's positive where a face would shrink, and x is along the cell's first axis.", "surface_stress_N_per_m": {"xx": -1.23, "yy": -1.33, "xy": -0.01}}, "levels_eV": {"the_top's_vacuum_over_the_bottom's": {"r²SCAN+rVV10": -0.01, "r²SCAN": -0.01, "PBEsol": -0.01, "LDA": -0.01, "HSE06": -0.01}, "about_the_edges": "Against the vacuum beside each face. The film's own edges are its last filled and first empty levels, wherever in the film they lie. The crystal's edges are those of the bulk, placed by the mean potential at the middle layers' cations, so they leave out surface states and confinement.", "the_film's_own_edges": {"r²SCAN+rVV10": {"top": {"ionisation_energy": 6.21, "electron_affinity": 1.67}, "bottom": {"ionisation_energy": 6.22, "electron_affinity": 1.68}, "gap": 4.54}, "one-shot HSE06": {"top": {"ionisation_energy": 6.96, "electron_affinity": 1.38}, "bottom": {"ionisation_energy": 6.97, "electron_affinity": 1.39}, "gap": 5.58}, "HSE06": {"top": {"ionisation_energy": 6.88, "electron_affinity": 1.44}, "bottom": {"ionisation_energy": 6.89, "electron_affinity": 1.45}, "gap": 5.44}}, "the_crystal's_edges": {"r²SCAN+rVV10": {"top": {"ionisation_energy": 6.45, "electron_affinity": 1.37}, "bottom": {"ionisation_energy": 6.45, "electron_affinity": 1.37}, "gap": 5.08}, "one-shot HSE06": {"top": {"ionisation_energy": 7.2, "electron_affinity": 0.86}, "bottom": {"ionisation_energy": 7.2, "electron_affinity": 0.87}, "gap": 6.34}, "HSE06": {"top": {"ionisation_energy": 7.11, "electron_affinity": 0.87}, "bottom": {"ionisation_energy": 7.12, "electron_affinity": 0.87}, "gap": 6.24}}}, "r²SCAN+rVV10_structure": {"about": "Coordinations are Hoppe's effective ones, with their weighted bond lengths. An anion's charge is Bader's, with its hydrogens'. A face's anions are those down to 1.2 Å under its outer layer of cations. As cut, each layer has cations at more than one height, and the spacings are between the layers' mean heights, not between single planes.", "space_group_within_0.05_A": "P2_1", "its_cut_leaves_two_like_faces": true, "the_crystal": {"coordination": 5.7, "bond_A": 2.096, "bader_charge_e": 2.69, "anions": ["8 O on 3 cations at 2.11 Å, -1.34 e"]}, "layers_of_cations_from_the_top": {"coordination": [4.4, 5.7, 6.2, 5.6, 6.2, 5.7, 4.4], "bond_A": [2.009, 2.096, 2.125, 2.086, 2.125, 2.096, 2.009], "bader_charge_e": [2.56, 2.65, 2.68, 2.67, 2.68, 2.65, 2.56]}, "spacings_between_them_A": [1.622, 1.911, 1.911, 1.624, 1.855], "their_changes_from_the_crystal's_percent": [-2.4, -14.8, 0.4, 0.4, -14.7, -2.6], "each_face's_anions_and_any_foreign_ones_inside": {"top": ["2 O on 2 cations at 2.02 Å, -1.32 e", "3 O on 3 cations at 2.13 Å, -1.30 e"], "bottom": ["2 O on 2 cations at 2.02 Å, -1.32 e", "3 O on 3 cations at 2.13 Å, -1.30 e"]}, "cell_A": [[5.029, 0.0, 0.0], [0.0, 7.641, 0.0], [0.0, 0.0, 26.8]], "fractional_positions": {"O": "0.7266 0.9268 0.7393; 0.3003 0.5641 0.7257; 0.7630 0.2699 0.6797; 0.2073 0.8908 0.6753; 0.7965 0.6686 0.6652; 0.2777 0.2426 0.6540; 0.7333 0.9922 0.6180; 0.2768 0.5837 0.6103; 0.7275 0.4365 0.5936; 0.1956 0.9916 0.5795; 0.7191 0.7499 0.5441; 0.1909 0.3129 0.5434; 0.7315 0.1701 0.5302; 0.2217 0.7189 0.5227; 0.7214 0.4913 0.4771; 0.2317 0.0403 0.4697; 0.6907 0.8973 0.4566; 0.2187 0.4603 0.4558; 0.6959 0.2185 0.4204; 0.2266 0.7742 0.4063; 0.7760 0.6268 0.3896; 0.2332 0.2177 0.3819; 0.7772 0.9677 0.3459; 0.2959 0.5418 0.3347; 0.7067 0.3198 0.3248; 0.2626 0.9405 0.3201; 0.7993 0.6465 0.2742; 0.2259 0.2837 0.2607", "Zr": "0.0120 0.7484 0.7210; 0.5478 0.0444 0.6813; 0.4959 0.4694 0.6655; 0.9680 0.2208 0.6045; 0.9999 0.7699 0.5981; 0.4655 0.5022 0.5381; 0.4823 0.9644 0.5262; 0.9823 0.2458 0.4738; 0.9654 0.7079 0.4618; 0.5001 0.4400 0.4018; 0.4677 0.9893 0.3955; 0.9956 0.7409 0.3343; 0.0472 0.1658 0.3187; 0.5116 0.4620 0.2790"}}, "notes_on_the_results": {"doubts": ["ZrO2's free Pbcn crystal isn't quite a minimum in r²SCAN+rVV10. ", "No barrier towards the lower film was calculated, so this one may only rest on a shoulder on the way there."]}, "run_times": ["a crystal's r²SCAN+rVV10 relaxation in VASP, with steps from PET-MAD, 10 runs (12 to 24 atoms): 274 to 1,537 s each on 16 vCPUs (AMD EPYC, Intel Xeon).", "a search of the faces with the learned potential PET-MAD, 3 runs (42 atoms): 151 to 471 s each on 16 vCPUs (AMD EPYC, Intel Xeon).", "a film's r²SCAN+rVV10 relaxation in VASP, with steps from PET-MAD, 9 runs (42 atoms): 242 to 2,205 s each on 16 vCPUs (AMD EPYC, Intel Xeon).", "relaxations with the learned potential PET-MAD, 3 runs (42 atoms): 36 to 48 s each on 8 vCPUs (AMD EPYC).", "a film's single points in VASP, in r²SCAN+rVV10, r²SCAN, PBEsol and the LDA, with Bader's charges by critic2 (42 atoms): 573 s on 16 vCPUs (Intel Xeon).", "a film's one-shot HSE06 single point in VASP, after one in r²SCAN+rVV10 (42 atoms): 586 s on 16 vCPUs (AMD EPYC).", "a film's HSE06 single point in VASP, after one in r²SCAN+rVV10 (42 atoms): 3,659 s on 32 vCPUs (Intel Xeon).", "a crystal's single points in VASP, in r²SCAN+rVV10, r²SCAN, PBEsol and the LDA, with Bader's charges by critic2 (12 atoms): 126 s on 8 vCPUs (AMD EPYC).", "a crystal's one-shot HSE06 single point in VASP, after one in r²SCAN+rVV10, 3 runs (12 atoms): 118 to 199 s each on 8 vCPUs (AMD EPYC).", "a crystal's HSE06 single point in VASP, after one in r²SCAN+rVV10 (12 atoms): 683 s on 16 vCPUs (Intel Xeon).", "a crystal's single points in VASP, in r²SCAN+rVV10, r²SCAN, PBEsol and the LDA, with Bader's charges by critic2, 2 runs (12 atoms): 179 to 256 s each on 16 vCPUs (AMD EPYC).", "a crystal's HSE06 single point in VASP, after one in r²SCAN+rVV10, 2 runs (12 atoms): 838 to 1,148 s each on 32 vCPUs (AMD EPYC).", "a crystal's r²SCAN+rVV10 relaxation in VASP, with steps from PET-MAD, 2 runs (12 atoms): 330 to 446 s each on 8 vCPUs (Intel Xeon)."]}